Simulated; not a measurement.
{"material": "amorphous SiO₂/largely crystalline HfO₂ with an oxide layer of 75% Sm and 25% Rb", "family": "dipole layers between amorphous silica and largely crystalline hafnia", "design": {"dopant": "Rb", "codopant": "Sm", "share": 75}, "added_cations_1e14_per_cm2": {"Rb": 1.81, "Sm": 5.44}, "method": "Learned potentials made this structure. NEP89 quenched the two films, and PET-MAD relaxed them, and then, with every mass set to 25 u, melted the middle of the stack at 5000 K, held it at 3200 K for 4.5 ps, cooled it to 1400 K in 9 ps and then to 100 K, and relaxed it. r²SCAN in our DFT code at 500 eV (PAW, Γ point, dipole correction) then relaxed it for up to 12 steps, towards 0.12 eV/Å. Atoms tagged 0 stayed where the potentials put them, and those tagged 2 moved as one body. The undoped stacks' and crystalline oxides' values were calculated beforehand in our DFT code, with the same PAW files. A threshold shift is the vacuum step of a blank, which is the same stack with a layer of HfO₂, less this stack's. The learned potential is poor for open 4f shells, so it melted Y in place of Sm, and only the DFT relaxation tells the two apart. There Sm is trivalent, with its 4f electrons held in the core, so their levels are left out of the gap.", "check_against_measurements": "This method missed its check: for six elements, differences between mean shifts were 0.32 V off, where 0.25 was allowed and predicting no change gives 0.44. That supports a large change's direction, and not its size. The other quantities are unchecked. No measured shift was compared for Rb. No measured shift was compared for Sm.", "limits": "There is no silicon channel, gate metal or fixed charge, and the layer was put at the interface by hand. The potentials have no explicit long-range electrostatics. PET-MAD's energies favour large dipoles more than r²SCAN's do, so it probably exaggerates differences between layers. The slab's free faces can set its gap. The melt's height is fixed by an assumed volume for each oxide, which the added thickness mostly repeats.", "note": "This is one small glass. Its step scatters from glass to glass by 0.6 to 1.2 V, depending on the layer, so only the mean of many is a prediction. A state's shares are as our DFT code divides it among the atoms, and another division would give other shares.", "caution": "Some of these results are doubtful; see the notes after them.", "zero_of_the_shifts": "The blank only adds HfO₂ to HfO₂, which should shift nothing, yet its vacuum step lies 0.26 ± 0.05 V from that of the stack with no layer, for an unknown cause. So the zero of these shifts is unsure by about that much, and those from the blank were mostly more negative than the measured ones.", "threshold_shift_of_all_cells_V": {"mean": -0.799, "standard_error": 0.088, "cells": 126, "mean_from_the_stack_with_no_layer": -0.53}, "r2SCAN": {"vacuum_step_hafnia_less_silica_eV": 0.012, "slab_gap_eV": 3.118, "highest_filled_state_shares": {"O": 0.94, "Si": 0.0, "Hf": 0.02, "Sm": 0.04, "Rb": 0.0}, "lowest_empty_state_shares": {"O": 0.69, "Si": 0.26, "Hf": 0.0, "Sm": 0.03, "Rb": 0.03}, "threshold_shift_V": -1.605, "largest_force_left_eV_per_angstrom": 0.118, "dopants": {"Rb": {"effective_coordination_number": 6.14, "oxygen_bond_angstrom": 2.967, "share_of_its_oxygens_on_Si": 0.57, "share_of_its_oxygens_on_Hf": 0.36}, "Sm": {"effective_coordination_number": 5.41, "oxygen_bond_angstrom": 2.317, "share_of_its_oxygens_on_Si": 0.08, "share_of_its_oxygens_on_Hf": 0.83}}, "Si_O_Si_bridges": 47, "oxygens_on_one_Si": 2, "O_O_bonds": 0}, "structure_from_the_learned_potentials": {"cell_angstrom": [10.5, 10.5, 29.0], "elements": "O O O Si O Si O Si O O O Si Si O Si O Si O O Si O O O Si Si O O O Si Si O Si O Si O Si O Si O Si O O Si O Si O O O O Si O O O O O O O O O O Si O Si O Si O O O O O Si O O O O O Hf O Hf Hf Hf Hf O O O O Hf O O Hf O O Hf O O Hf O O Hf O O O Hf O O O O Hf O Hf Hf O O O Hf O Hf O Hf O Hf O O Hf O O O O O O O O O O Hf Hf O Hf O Hf O O Hf O Sm O Sm Sm O O O Sm O Sm O O O O O Rb Rb Sm", "tags": "000101100101110000010110110111000110101010011011010010101100001101010001111121112211212122222212221121112121221222111212111222212112112122122112111111111111111111", "positions_angstrom": [[5.747, 2.725, 7.412], [1.735, 3.892, 5.444], [0.318, 4.396, 7.59], [6.367, 2.985, 8.843], [6.294, 5.914, 7.272], [4.848, 3.557, 11.222], [1.385, 3.911, 10.072], [0.259, 4.372, 5.963], [9.318, 0.576, 5.182], [7.721, 5.606, 11.941], [5.131, 6.697, 5.176], [9.688, 8.716, 10.999], [0.528, 4.948, 9.154], [0.75, 2.003, 11.787], [8.843, 1.992, 5.842], [10.344, 5.91, 5.56], [7.461, 5.685, 8.374], [9.013, 8.357, 5.822], [1.593, 8.544, 7.546], [6.596, 9.012, 10.805], [6.5, 4.325, 5.221], [5.642, 9.023, 9.509], [10.06, 10.051, 11.875], [5.953, 2.95, 5.823], [1.54, 7.95, 9.032], [6.07, 7.726, 11.702], [3.918, 0.04, 8.409], [9.717, 5.302, 10.119], [9.349, 5.735, 11.707], [4.23, 8.961, 8.743], [9.634, 3.344, 5.352], [9.035, 6.769, 6.024], [1.346, 0.962, 8.214], [1.806, 3.276, 11.544], [7.767, 2.897, 18.247], [6.416, 5.857, 5.643], [0.331, 8.624, 9.852], [2.049, 9.017, 6.063], [6.929, 1.704, 9.663], [10.226, 0.905, 8.245], [6.816, 6.366, 9.69], [4.352, 7.884, 7.515], [3.193, 3.701, 6.172], [1.393, 6.341, 9.054], [6.398, 6.181, 11.249], [0.735, 9.336, 5.206], [3.0, 8.371, 9.688], [5.153, 5.152, 11.656], [9.304, 1.963, 7.411], [6.983, 1.458, 11.275], [8.743, 6.346, 7.596], [9.842, 10.011, 7.518], [1.911, 4.223, 12.802], [4.4, 3.028, 5.259], [8.172, 8.859, 10.416], [3.531, 5.275, 6.653], [5.131, 3.618, 9.646], [7.276, 5.198, 17.478], [7.236, 1.981, 5.507], [2.794, 10.474, 6.171], [9.833, 9.723, 5.918], [7.792, 6.409, 5.068], [9.959, 1.113, 11.368], [8.492, 1.686, 11.877], [3.943, 6.858, 6.279], [9.793, 1.042, 9.77], [7.516, 4.09, 8.691], [9.777, 7.337, 11.84], [2.828, 7.73, 5.466], [3.059, 2.506, 7.294], [2.815, 0.906, 7.524], [6.47, 10.442, 11.587], [2.226, 7.95, 20.275], [5.779, 5.311, 19.834], [5.677, 2.757, 16.385], [0.63, 5.471, 17.795], [0.45, 5.548, 23.501], [0.407, 2.858, 18.27], [7.612, 6.891, 16.312], [0.405, 1.47, 19.79], [2.202, 8.212, 22.396], [7.449, 5.549, 23.501], [4.075, 10.436, 18.578], [9.923, 4.916, 12.904], [7.451, 6.801, 21.918], [3.962, 7.772, 18.351], [9.2, 8.212, 22.399], [4.042, 5.185, 17.866], [7.448, 4.077, 22.113], [5.697, 2.961, 22.403], [0.449, 9.327, 22.114], [9.198, 4.401, 23.928], [7.451, 0.296, 23.507], [7.448, 1.55, 21.926], [2.248, 8.663, 16.687], [0.45, 0.296, 23.508], [5.704, 9.649, 23.929], [2.2, 4.399, 23.931], [2.24, 4.068, 18.149], [2.192, 2.809, 20.231], [7.452, 9.33, 22.11], [9.0, 8.435, 16.331], [9.293, 4.235, 17.496], [7.018, 0.005, 18.704], [5.695, 1.593, 23.88], [9.251, 0.326, 19.947], [2.198, 6.841, 23.869], [0.419, 6.49, 19.763], [5.7, 6.844, 23.871], [3.948, 5.548, 23.499], [5.774, 3.779, 18.011], [3.946, 4.075, 22.111], [9.198, 9.648, 23.932], [9.201, 1.591, 23.88], [2.164, 9.223, 18.631], [9.096, 7.862, 20.284], [5.64, 9.088, 18.429], [2.197, 1.589, 23.882], [7.459, 6.46, 19.826], [5.697, 4.403, 23.925], [3.72, 1.502, 19.858], [5.682, 2.438, 20.04], [7.256, 7.719, 18.195], [2.198, 2.958, 22.406], [0.449, 6.8, 21.916], [3.95, 6.801, 21.916], [2.202, 9.646, 23.926], [5.703, 7.952, 20.276], [9.202, 6.842, 23.873], [2.612, 0.916, 15.503], [2.214, 5.431, 19.818], [0.449, 1.548, 21.924], [2.089, 0.26, 20.069], [9.158, 5.419, 19.439], [9.198, 2.961, 22.405], [4.016, 6.401, 19.796], [3.947, 1.55, 21.924], [5.702, 8.212, 22.397], [9.286, 5.756, 15.916], [3.952, 0.296, 23.507], [3.954, 9.328, 22.113], [9.276, 2.764, 20.394], [7.669, 1.636, 19.795], [0.45, 4.076, 22.114], [4.397, 0.954, 16.448], [0.57, 0.142, 18.03], [0.796, 4.604, 14.637], [0.478, 7.383, 16.35], [0.428, 8.018, 18.474], [5.987, 2.591, 11.936], [9.769, 3.148, 15.837], [9.058, 9.278, 18.476], [5.934, 6.71, 15.359], [0.856, 1.644, 16.352], [5.275, 9.246, 16.5], [1.993, 6.428, 15.068], [3.406, 2.864, 11.374], [3.746, 2.551, 18.147], [1.976, 3.589, 16.238], [2.703, 6.858, 12.3], [7.385, 3.74, 14.273], [3.924, 7.232, 16.181]]}, "structure_after_r2SCAN": {"cell_angstrom": [10.5, 10.5, 29.0], "elements": "O O O Si O Si O Si O O O Si Si O Si O Si O O Si O O O Si Si O O O Si Si O Si O Si O Si O Si O Si O O Si O Si O O O O Si O O O O O O O O O O Si O Si O Si O O O O O Si O O O O O Hf O Hf Hf Hf Hf O O O O Hf O O Hf O O Hf O O Hf O O Hf O O O Hf O O O O Hf O Hf Hf O O O Hf O Hf O Hf O Hf O O Hf O O O O O O O O O O Hf Hf O Hf O Hf O O Hf O Sm O Sm Sm O O O Sm O Sm O O O O O Rb Rb Sm", "tags": "000101100101110000010110110111000110101010011011010010101100001101010001111121112211212122222212221121112121221222111212111222212112112122122112111111111111111111", "positions_angstrom": [[5.747, 2.725, 7.412], [1.735, 3.892, 5.444], [0.318, 4.396, 7.59], [6.368, 2.984, 8.849], [6.294, 5.914, 7.272], [4.862, 3.556, 11.237], [1.396, 3.881, 10.012], [0.259, 4.372, 5.963], [9.318, 0.576, 5.182], [7.757, 5.656, 11.898], [5.131, 6.697, 5.176], [9.725, 8.712, 11.02], [0.551, 4.956, 9.142], [0.776, 2.034, 11.775], [8.843, 1.992, 5.842], [10.344, 5.91, 5.56], [7.461, 5.685, 8.374], [9.013, 8.357, 5.822], [1.593, 8.544, 7.546], [6.621, 9.018, 10.798], [6.5, 4.325, 5.221], [5.671, 9.039, 9.49], [10.1, 10.062, 11.875], [5.953, 2.95, 5.823], [1.56, 7.948, 9.035], [6.066, 7.739, 11.684], [3.918, 0.04, 8.409], [9.74, 5.341, 10.082], [9.386, 5.734, 11.684], [4.248, 8.965, 8.744], [9.634, 3.344, 5.352], [9.035, 6.769, 6.024], [1.346, 0.962, 8.214], [1.827, 3.323, 11.513], [7.851, 3.118, 18.246], [6.416, 5.857, 5.643], [0.348, 8.616, 9.851], [2.049, 9.017, 6.063], [6.944, 1.704, 9.659], [10.226, 0.905, 8.245], [6.805, 6.378, 9.671], [4.352, 7.884, 7.515], [3.193, 3.701, 6.172], [1.429, 6.34, 9.025], [6.414, 6.196, 11.238], [0.735, 9.336, 5.206], [3.018, 8.374, 9.683], [5.192, 5.15, 11.646], [9.304, 1.963, 7.411], [7.009, 1.466, 11.275], [8.743, 6.346, 7.596], [9.842, 10.011, 7.518], [1.951, 4.373, 12.676], [4.4, 3.028, 5.259], [8.202, 8.841, 10.44], [3.531, 5.275, 6.653], [5.133, 3.606, 9.655], [7.367, 5.408, 17.441], [7.236, 1.981, 5.507], [2.794, 10.474, 6.171], [9.833, 9.723, 5.918], [7.792, 6.409, 5.068], [9.992, 1.127, 11.368], [8.519, 1.683, 11.867], [3.943, 6.858, 6.279], [9.81, 1.037, 9.77], [7.516, 4.09, 8.691], [9.831, 7.334, 11.863], [2.828, 7.73, 5.466], [3.059, 2.506, 7.294], [2.815, 0.906, 7.524], [6.493, 10.447, 11.576], [2.347, 8.121, 20.272], [5.883, 5.5, 19.796], [5.803, 3.033, 16.325], [0.745, 5.651, 17.736], [0.57, 5.713, 23.489], [0.509, 3.053, 18.253], [7.713, 7.1, 16.259], [0.519, 1.669, 19.784], [2.321, 8.378, 22.384], [7.568, 5.714, 23.489], [4.196, 10.633, 18.554], [9.922, 4.824, 12.821], [7.57, 6.966, 21.905], [4.057, 7.99, 18.373], [9.319, 8.377, 22.387], [4.14, 5.41, 17.824], [7.567, 4.242, 22.101], [5.816, 3.126, 22.391], [0.568, 9.492, 22.101], [9.317, 4.566, 23.916], [7.57, 0.462, 23.495], [7.567, 1.715, 21.913], [2.409, 8.933, 16.663], [0.569, 0.461, 23.495], [5.824, 9.814, 23.916], [2.319, 4.564, 23.918], [2.33, 4.239, 18.14], [2.312, 2.989, 20.199], [7.572, 9.495, 22.098], [9.058, 8.676, 16.217], [9.376, 4.44, 17.489], [7.077, 0.232, 18.725], [5.814, 1.758, 23.867], [9.353, 0.549, 19.967], [2.317, 7.006, 23.856], [0.529, 6.676, 19.744], [5.819, 7.009, 23.859], [4.068, 5.714, 23.487], [5.873, 3.988, 17.992], [4.065, 4.24, 22.099], [9.317, 9.813, 23.919], [9.32, 1.756, 23.867], [2.307, 9.411, 18.642], [9.222, 8.025, 20.266], [5.75, 9.27, 18.429], [2.316, 1.754, 23.87], [7.56, 6.648, 19.813], [5.816, 4.568, 23.913], [3.85, 1.696, 19.84], [5.792, 2.634, 20.059], [7.359, 7.9, 18.167], [2.317, 3.123, 22.394], [0.568, 6.965, 21.904], [4.069, 6.966, 21.903], [2.321, 9.812, 23.914], [5.834, 8.125, 20.259], [9.321, 7.007, 23.861], [2.748, 1.124, 15.326], [2.32, 5.614, 19.786], [0.569, 1.714, 21.912], [2.218, 0.445, 20.054], [9.266, 5.619, 19.389], [9.317, 3.126, 22.392], [4.115, 6.594, 19.794], [4.066, 1.715, 21.912], [5.822, 8.378, 22.384], [9.372, 5.959, 15.87], [4.071, 0.461, 23.494], [4.073, 9.494, 22.1], [9.396, 2.973, 20.368], [7.77, 1.853, 19.801], [0.569, 4.241, 22.102], [4.558, 1.132, 16.356], [0.695, 0.322, 18.046], [0.879, 4.772, 14.639], [0.596, 7.652, 16.257], [0.581, 8.194, 18.45], [6.009, 2.589, 11.937], [9.829, 3.346, 15.832], [9.157, 9.49, 18.457], [6.118, 6.841, 15.207], [0.928, 1.749, 16.274], [5.46, 9.36, 16.491], [2.132, 6.642, 14.939], [3.421, 2.86, 11.381], [3.901, 2.769, 18.135], [2.107, 3.73, 16.225], [2.956, 6.995, 12.349], [7.459, 3.963, 14.307], [4.074, 7.324, 16.16]]}, "notes_on_the_results": {"known_limit": "Where our DFT code holds a lanthanide's 4f shell in the core, it uses pslibrary's PAW files with an added f projector. That projector was set by agreement with VASP, so a repeat in VASP isn't wholly independent. "}, "run_times": ["melt and quench of 2 cells with the learned potential PET-MAD, 64 runs (162 atoms): 2,104 to 6,999 s each on 4 vCPUs (AMD EPYC, Intel Xeon).", "r²SCAN relaxation in our DFT code, 127 runs (162 atoms): 196 to 1,359 s each on 16 vCPUs (AMD EPYC, Intel Xeon).", "HSE06 single point in our DFT code, 4 runs (162 atoms): 490 to 1,117 s each on 16 vCPUs (AMD EPYC, Intel Xeon)."]}